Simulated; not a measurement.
{"formula": "BaLaF5", "space_group": "C2/c", "property": "relaxed structure and formation energy", "method": {"name": "r²SCAN", "program": "dft", "known_error": "On oxides and halides in our tests, it missed measured formation enthalpies by 0.07 eV per atom and volumes by 1% on average. Its competing phases and elements may have used any of our builds. Put on one zero, their energies agreed within 0.13 meV per atom in nine of ten, but about one magnetic run in fifty ended in another state."}, "notes": ["A learned potential took the relaxation's first steps, and DFT finished it. No distortion of lower symmetry was looked for, except any that an order of spins or orbitals brings, so the crystal may be unstable against one.", "The hull is built from a list of measured and predicted phases of these elements, in the same method. Most of those were relaxed by a learned potential and then loosely by DFT, which in a few left the potential's cell as it was.", "A label such as F1 counts that element's sites, in the structure's order.", "The formation energy is relative to bcc Ba, double hcp La and F₂ molecules.", "Our list of phases has no other structure of this formula, so none was compared.", "The gap of a halide in r²SCAN is typically 25 to 35% too narrow, by our tests."], "values": {"formation_energy_eV_per_atom": -4.352, "energy_above_hull_meV_per_atom": 30, "cohesive_energy_eV_per_atom": 5.83, "band_gap_eV": 7.49, "gap_is_direct": false, "least_direct_gap_eV": 7.51, "density_g_per_cm3": 5.33, "volume_Å3_per_atom": 16.52, "magnetic_order": "none", "dimensions_of_bonding": 3, "is_polar": false, "nearest_neighbours_Å": {"La–F": 2.4, "Ba–F": 2.7}, "neighbours": {"Ba": "10 F (8 at 2.70 to 2.76 and 2 at 3.16 Å)", "La": "8 F (2 at 2.40, 2 at 2.42 and 4 at 2.43 Å) [LaF₈ square antiprism]", "F1": "2 La at 2.42 Å (139° apart) and 2 Ba at 3.16 Å", "F2": "1 La at 2.43 Å and 3 Ba (1 at 2.70, 1 at 2.71 and 1 at 2.76 Å)", "F3": "2 La at 2.40 and 2.43 Å (111° apart) and 1 Ba at 2.74 Å"}, "shortest_distances_of_other_pairs_Å": {"La–La": 3.97}, "lowest_mixture_of_other_formulas": [{"formula": "Ba4La3F17", "space_group": "P1", "share_of_atoms": 0.857, "formation_energy_eV_per_atom": -4.361, "structure_is_by_analogy": true}, {"formula": "LaF3", "space_group": "P-3c1", "share_of_atoms": 0.143, "formation_energy_eV_per_atom": -4.508, "structure_is_from": "the Materials Project"}], "energy_above_that_mixture_meV_per_atom": 30}, "structure": {"cell": {"a": 4.532, "b": 16.768, "c": 6.095, "beta": 92.68}, "sites": [["Ba", "4e", 0, 0.1775, 0.25], ["La", "4e", 0, 0.4241, 0.25], ["F", "4e", 0, 0.8734, 0.25], ["F", "8f", 0.0091, 0.3107, 0.0009], ["F", "8f", 0.2341, 0.4604, 0.6021]], "relaxed_in": "r²SCAN", "before_relaxation": {"source": "a calculated one, made by putting other elements into a structure from the Materials Project or the Crystallography Open Database and relaxing it with the learned potential PET-OMat", "space_group": "C2/c", "cell": {"a": 4.61, "b": 16.925, "c": 6.151, "beta": 92.71}, "sites": [["Ba", "4e", 0, 0.1765, 0.25], ["La", "4e", 0, 0.4245, 0.25], ["F", "4e", 0, 0.8773, 0.25], ["F", "8f", 0.0101, 0.3113, 0.0039], ["F", "8f", 0.2284, 0.4608, 0.6017]]}}, "notes_on_the_results": {"notes": ["Through its 10 F, Ba shares faces with 2 La, edges with 6 Ba and 3 La, and corners with 2 Ba and 2 La. Through its 8 F, La shares faces with 2 Ba, edges with 3 Ba and 2 La, and corners with 2 Ba and 2 La.", "The relaxed crystal is itself among the listed phases, one built by analogy with a form of BaYF₅.", "No moments survive from a start with parallel spins.", "The band gap is indirect, from the zone-boundary point k = (0, 1, 0) to the zone-boundary point k = (0.5, 0.5, 0). The least direct gap lies at the zone-boundary point k = (0, 1, 0). Here k is in the reciprocal axes of the conventional cell."]}, "run_times": {"relaxation_and_ground_state": ["r²SCAN single point, 2 runs (14 atoms): 11 s (40 k-points, spin-polarised) and 24 s (162 k-points) on 4 vCPUs.", "r²SCAN relaxation (14 atoms, 40 k-points, 6 steps): 24 s on 4 vCPUs (Intel Xeon Platinum 8259CL).", "r²SCAN single point with band energies (14 atoms, 40 k-points, bands at 98 k-points): 10 s on 16 vCPUs (AMD EPYC).", "r²SCAN single point with band energies (14 atoms, 40 k-points, bands at 29 k-points): 12 s on 4 vCPUs (Intel Xeon 6975P-C).", "Together these used 7.4 vCPU-minutes."]}}